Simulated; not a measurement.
{"formula": "Ca2IrAuN", "space_group": "P4/mmm", "property": "optical response and colour of a metal", "method": {"name": "r²SCAN", "program": "dft", "known_error": "In our tests on 21 metals, its reflectance near 633 nm missed the measured one by 4 percentage points in the median, but by 19 to 28 in copper, TiN and AuAl₂, and in an earlier test by 38 in VN."}, "notes": ["The spectrum is that of independent particles, without local fields or spin–orbit coupling. The free electrons' damping isn't calculated, but taken as 0.1 eV. The transitions between bands are smeared by 0.1 eV, and their lifetimes, which would smooth peaks and dips, are left out.", "r²SCAN puts the filled d bands of Au too high, so any transitions from them begin too low, in a true metal by some tenths of an eV.", "The lowest plasmon is taken as the first energy at which ε₁ rises through zero with an ε₂ under 2, or under 5 if that zero is sharp. The strongest peak of energy loss can lie far higher. Over 8 eV ε₁ often grazes zero, so the plasmon can be many eV wide, and another zero could have counted. Its energy hasn't been tested against measurement."], "values": {"unscreened_plasma_energy_of_free_electrons_eV": 5.16, "least_unscreened_plasma_energy_over_polarisations_eV": 3.26, "polarisation_of_plasmon_and_onset": "along c", "lowest_plasmon_eV": 13.45, "interband_onset_eV": null, "reflectance_percent": {"450 nm": 53, "550 nm": 54, "633 nm": 56, "650 nm": 57}, "permittivity_at_633_nm": {"ε1": -5.6, "ε2": 13}, "interband_ε2": {"0.5 eV": 11, "0.75 eV": 5.4, "1 eV": 8.2, "1.25 eV": 20, "1.5 eV": 21, "2 eV": 12, "3 eV": 8.6, "5 eV": 3.9}, "plasmonic_quality_−ε1/ε2_at_633_nm": 0.44, "colour_CIELAB": {"L*": 79, "a*": 1, "b*": 1, "C*": 2}, "sunlight_absorbed_by_an_opaque_piece_percent": 42, "daylight_through_a_10_nm_film_percent": 34, "width_of_hyperbolic_range_eV": 0.21, "absorption_of_a_small_sphere_in_water_um2_per_um3": {"400 to 700 nm": 24, "700 to 1350 nm": 4.9}, "mean_interband_ε2_from_800_to_2500_nm": 13}, "structure": {"cell": {"a": 5.041, "c": 3.752}, "sites": [["Ca", "2e", 0, 0.5, 0.5], ["Ir", "1a", 0, 0, 0], ["Au", "1c", 0.5, 0.5, 0], ["N", "1b", 0, 0, 0.5]], "relaxed_in": "r²SCAN", "starting_structure": "a calculated one from the Open Quantum Materials Database"}, "ground_state": {"method": "r²SCAN", "program": "dft", "energy_above_hull_meV_per_atom": 0, "magnetic_order": "none"}, "notes_on_the_results": {"notes": ["A reflectance is a flat surface's at normal incidence, and the colour is that of its mirror reflection in daylight. They and ε are means over polarisations. The film is free-standing, and the sunlight is AM1.5G. The sphere is far smaller than the wavelength, and a value for a range is a mean over photon energy.", "The crystal is so anisotropic that the film is calculated from the whole tensor of ε, and not from its mean. The film's value is the daylight that passes through flat grains which are much wider than the wavelength, averaged over all their orientations, for unpolarised light that falls face on. A single crystal 10 nm thick would pass 32 to 37%, depending on its orientation. A film whose grains are far smaller than its thickness would pass 35%, by Bruggeman's effective medium. We haven't tested either model of the grains against a measured film, and grains of a size between them can give a value outside both.", "The free electrons' plasma energy is 5.16 eV (3.3 across c and 7.7 along c). The plasmon is given for light polarised along c, where the crystal conducts best. That polarisation's ε₁ first rises through zero at 4.62 eV, but with an ε₂ of 2.9 that is too damped to count as a plasmon. With such a loss a zero counts only if its width is under a fifth of its energy, and this one's width is 1.22 eV. The lowest zero that is sharp, or has little loss, is the plasmon at 13.45 eV.", "Up to 8 eV, the mean ε₂ of the transitions between bands has local peaks of 23 at 1.4 eV and 4.4 at 5.6 eV. For light polarised along c, the ε₂ of the transitions between bands is already over 1 at 0.3 eV, the lowest energy that is looked at, so no onset is given. A clear window, in which it stays under 1 just above the plasmon, is looked for only where the plasmon lies under 5 eV.", "At 633 nm, by axis, ε is 0.18 + 13i across c and −17 + 13i along c. Depending on the polarisation, it reflects 46% across c and 77% along c, a contrast of 31 points.", "Between 0.5 and 5 eV, a small sphere of it in water absorbs with its most prominent peak at 4.01 eV, where its cross-section for each volume is 78 μm² per μm³ and ε is −1.7 + 4.1i for the polarisation that absorbs most. The sphere's plasmon needs ε₁ near −3.5 and a small ε₂.", "From 0.97 eV to 1.18 eV the crystal is hyperbolic: ε₁ is negative for one polarisation and positive for another, and in both larger in size than ε₂. The loss matters least at 1.06 eV, where ε is 13 + 10i across c and −31 + 18i along c. Its lower end is set by the positive ε₁, and just beyond it ε is 8.2 + 8.3i across c. Its upper end is set by the positive ε₁, and just beyond it ε is 16 + 16i across c."]}, "run_times": {"this_property": ["r²SCAN single point with independent-particle optics (5 atoms, 576 k-points, 44 empty bands, k·p interpolation between the k-points): 9.6 min on 4 vCPUs (AMD EPYC)."]}}